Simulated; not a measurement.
{"formula": "Na2TaPN4", "space_group": "I-4", "property": "spin–orbit splittings at the band edges", "method": {"name": "r²SCAN with spin–orbit coupling", "program": "dft", "known_error": "In our tests on 11 semiconductors with no atom heavier than tellurium, r²SCAN's split-off energies were typically 5% under the measured ones (in Carrier and Wei, arXiv:cond-mat/0403409), while its gaps are usually too narrow, and its spin splittings have had only one test against measurement (Sakano et al., arXiv:1205.3005)."}, "notes": ["The bands, and so the gap, were made self-consistent with spin–orbit coupling, with no atom moved.", "Coordinates of k are in the reciprocal axes of the conventional cell.", "The remaining notes are on the crystal's structure and ground state.", "The gap in r²SCAN is typically 20 to 30% too narrow, by our tests."], "structure": {"cell": {"a": 5.195, "c": 8.01}, "sites": [["Na", "2a", 0, 0, 0], ["Na", "2c", 0, 0.5, 0.25], ["Ta", "2b", 0, 0, 0.5], ["P", "2d", 0, 0.5, 0.75], ["N", "8g", 0.1347, 0.2765, 0.634]], "relaxed_in": "r²SCAN", "starting_structure": "a calculated one from the Open Quantum Materials Database"}, "values": {"r²SCAN_gap_without_the_coupling_eV": 3.28, "r²SCAN_gap_with_the_coupling_eV": 3.23, "valence_top_at": "near k = (0.06, 0.54, 0.02)", "conduction_bottom_at": "zone-boundary point k = (0, 0, 1)", "valence_spin_splitting_meV": 120, "conduction_spin_splitting_meV": 0, "conduction_spin_splitting_coefficient_α_eV_Å": 0.1}, "ground_state": {"method": "r²SCAN", "program": "dft", "energy_above_hull_meV_per_atom": 35, "magnetic_order": "none"}, "notes_on_the_results": {"notes": ["Without the coupling, neither edge is a threefold level that lies clear of the other bands, so no split-off energy is given.", "Spins at the valence edge: the band's two branches lie 117 meV apart. The edge is a valley away from the k-points at which time reversal makes them meet, so it has no linear coefficient.", "Spins at the conduction edge: the band's two branches lie within 1 meV of each other. Near the zone-boundary point k = (0, 0, 1) they part by 2αk, with a linear coefficient α of 0.10 eV Å across [0 0 1] and next to nothing along it. The spins turn the opposite way to k as k goes round the point, in Dresselhaus's pattern. Their component along any one axis makes up at most 50% of their squared length, with each direction of k weighted by its splitting squared. Rashba's pattern makes up 0% of the spins' squared length, with the same weights."]}, "run_times": {"this_property": ["r²SCAN+SOC single point with band energies (8 atoms, 72 k-points, with a search for the band edges over many further k-points): 14 s on 16 vCPUs (Intel Xeon)."]}}